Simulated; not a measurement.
{"formula": "Mg2NiCl6", "space_group": "C2/m", "property": "one free layer's structure and bands, and the energy to peel it off the crystal", "method": {"name": "r²SCAN+U+rVV10 (U = 2.4 eV on Ni), with HSE06 for the gap that is marked so", "program": "dft", "known_error": "Layers with moments or a Hubbard U are all but untested against measurement, and in our tests of r²SCAN+rVV10 on others its exfoliation energies lay within the wide scatter of measurements for three crystals and 35% under the one measurement for a fourth, the gaps of 11 monolayers were on average a fifth narrower than tunnelling spectra give on a substrate (which itself narrows them), and the ionisation energies of three dichalcogenides were within 0.15 eV of the usual values on a substrate, so that with the narrow gaps their affinities came out 0.4 to 0.6 eV too large, while wide-gap BN's ionisation energy was 1.5 eV too small. Those tests were all without HSE06."}, "notes": ["Here k is in the reciprocal vectors of the layer's cell.", "The layer's gap and levels depend on the Hubbard U, and on the program: in our tests on three such layers, two programs' gaps differed by 0.03 to 0.5 eV.", "The layer's values leave out spin–orbit coupling.", "The free layer keeps the order of spins that it has within the crystal, though the crystal as a whole is antiferromagnetic, and no other was tried.", "The shortest contact between the crystal's layers is Cl–Cl.", "The layer was relaxed with about 14 Å of vacuum between its images, keeping its symmetry, and wasn't tested for distortions or unstable vibrations. Its cell is converged to about 0.3% by its stress, with any steps made between relaxations in fixed cells.", "The space group and the ground state are the bulk crystal's, as are the sizes of the errors in the later notes, though their warnings about the method hold for the layer too.", "The remaining notes are on the crystal's structure and ground state.", "In our tests on five chlorides and bromides, the gap in r²SCAN with a U was up to 1.5 eV too narrow.", "r²SCAN+U+rVV10 can choose the wrong magnetic order, or give one to a crystal that really has none."], "caution": "Some of these results are doubtful; see the notes after them.", "values": {"exfoliation_energy_meV_per_Å2": 12.0, "exfoliation_energy_meV_per_atom": 44, "layer_band_gap_eV": 3.44, "layer_gap_is_direct": false, "layer_least_direct_gap_within_one_spin_eV": 4.06, "layer_valence_top_at": "k = (0, 0.5)", "layer_conduction_bottom_at": "a point near k = (0.22, 0.06)", "layer_band_gap_hse06_eV": 4.48, "layer_ionisation_energy_eV": 8.01, "layer_electron_affinity_eV": 4.58, "layer_magnetic_order": "ferromagnetic", "layer_net_moment_μB_per_formula_unit": 2.0, "layer_thickness_between_outermost_nuclei_Å": 2.77, "layer_strain_when_freed_percent": 0.0, "layer_spacing_in_the_crystal_Å": 5.82, "shortest_contact_between_layers_Å": 3.69}, "structure": {"free_layer": {"layer_group_in_its_standard_setting": "c2/m11", "cell": {"a": 3.567, "b": 9.435, "gamma": 100.9}, "columns": ["element", "x", "y", "height_Å", "moment_within_its_sphere_μB"], "atoms": [["Mg", 0.6652, 0.3304, -0.003, 0.0], ["Mg", 0.3348, 0.6696, 0.003, 0.0], ["Ni", 0.0, 0.0, 0.0, 1.68], ["Cl", 0.2222, 0.4444, -1.384, 0.0], ["Cl", 0.8923, 0.7846, -1.359, 0.04], ["Cl", 0.552, 0.104, -1.339, 0.09], ["Cl", 0.448, 0.896, 1.339, 0.09], ["Cl", 0.1077, 0.2154, 1.359, 0.04], ["Cl", 0.7778, 0.5556, 1.384, 0.0]], "relaxed_in": "r²SCAN+U+rVV10 (U = 2.4 eV on Ni)"}, "bulk_crystal": {"cell": {"a": 13.163, "b": 3.567, "c": 8.492, "beta": 105.35}, "sites": [["Mg", "4i", 0.3343, 0, 0.6696], ["Ni", "2a", 0, 0, 0], ["Cl", "4i", 0.0301, 0, 0.2931], ["Cl", "4i", 0.3015, 0, 0.3657], ["Cl", "4i", 0.371, 0, 0.9724]], "relaxed_in": "r²SCAN+U+rVV10 (U = 2.4 eV on Ni)", "starting_structure": "a calculated one from the Alexandria database"}}, "ground_state": {"method": "r²SCAN+U+rVV10", "program": "dft", "energy_above_hull_meV_per_atom": 6, "magnetic_order": "antiferromagnetic"}, "notes_on_the_results": {"notes": ["The edges of the layer's gap belong to opposite spins.", "Where the edges lie is less sure than the gap, since other valleys may come close.", "In HSE06, by the DFT code, at the same positions and without spin–orbit coupling, the layer's gap is 4.48 eV. The crystal's gap in HSE06 is 4.49 eV."]}, "run_times": {"this_property": ["r²SCAN+U+rVV10 single point, 7 runs (18 atoms, 63 k-points, spin-polarised): 18 to 42 s each on 16 vCPUs (Intel Xeon), summing to 3.2 min.", "r²SCAN+U+rVV10 single point, 2 runs (9 atoms, 21 k-points, spin-polarised, cell with vacuum): 34 to 40 s each on 4 vCPUs (Intel Xeon).", "r²SCAN+U+rVV10 relaxation in a fixed cell, 3 runs (9 atoms, 21 k-points, spin-polarised, cell with vacuum): from 14 s (3 steps) to 16 s (4 steps) on 16 vCPUs (Intel Xeon), summing to 45 s.", "r²SCAN+U+rVV10 single point with band energies, 2 runs (9 atoms, 21 k-points, spin-polarised, cell with vacuum): 23 s (bands at 43 k-points) and 42 s (bands at 68 k-points) on 16 vCPUs (Intel Xeon).", "HSE06 single point with band energies, 2 runs (spin-polarised): 52 s (9 atoms, 12 k-points, bands at 5 k-points) and 59 s (18 atoms, 24 k-points, bands at 6 k-points) on 16 vCPUs (Intel Xeon).", "Together these used 1.9 vCPU-hours."]}}